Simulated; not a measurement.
{"formula": "Hf4CoNi", "space_group": "I422", "property": "magnetic moments under pressure", "method": {"name": "r²SCAN, from cells of slightly less and more volume with the shape and atoms relaxed, at 0 K", "program": "dft", "known_error": "In our tests of r²SCAN on three strongly magnetic metals, the net moment's fall with pressure was within 12% of the measured one in two of them, but three times too small in YFe₂, and in 29 crystals whose d ln m/d ln V was 1 or more, another meta-GGA found no magnetic order in half, and typically differed by a factor of two in the rest."}, "notes": ["The values leave out spin–orbit coupling.", "The remaining notes are on the crystal's structure and ground state.", "r²SCAN puts the magnetic metals Cr, Fe and Co too low in energy beside many of their compounds, so one that has been made can seem unstable, most of all where that element is among its competing phases.", "r²SCAN can give a metal moments that are too large, or that the real one lacks, and can choose the wrong order."], "caution": "The crystal's structure or ground state is in some doubt; see the notes after the results.", "values": {"log_moment_slope_with_log_volume": 6.85, "hydrostatic_bulk_modulus_GPa": 121}, "structure": {"cell": {"a": 6.288, "c": 5.429}, "sites": [["Hf", "8j", 0.1717, 0.6717, 0.25], ["Co", "2a", 0, 0, 0], ["Ni", "2b", 0, 0, 0.5]], "relaxed_in": "r²SCAN", "starting_structure": "a calculated one from the Alexandria database"}, "ground_state": {"method": "r²SCAN", "program": "dft", "energy_above_hull_meV_per_atom": 47, "magnetic_order": "ferromagnetic", "kind_of_order_is_decided_in_this_method": false}, "notes_on_the_results": {"notes": ["With 2% less and more volume (steps of 0.02 in ln V), and the shape and atoms relaxed, in the same magnetic order, the pressure changes by +2.51 and −2.34 GPa, which is a bulk modulus of 121 GPa. Each 1% of volume changes a by 0.20% and c by 0.59%.", "The integral of the spin density's size, which is 0.28 μB per atom, changes by −13.95% when squeezed and by +13.45% when stretched, so d ln m/d ln V is 6.85. The net moment changes by −0.086 and +0.083 μB per formula unit.", "The remaining notes are on the crystal's structure and ground state.", "The magnetic order is undecided, since the lowest states are too close to rank with confidence."]}, "run_times": {"this_property": ["r²SCAN relaxation in a fixed cell, 7 runs (6 atoms, 768 k-points, spin-polarised): from 19 s (1 step) to 34 s (3 steps) on 16 vCPUs, summing to 3.1 min."]}}